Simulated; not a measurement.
{"formula": "Ti6Fe5Ir", "space_group": "Immm", "property": "magnetic ordering temperature, exchange couplings and magnons", "method": {"name": "r²SCAN linear response, with a classical Monte Carlo", "program": "The DFT code and UppASD 6.0.2"}, "notes": ["The spins are turned slightly, with all the electrons free to relax, and the energy is mapped on E = −Σ J e·e over pairs of unit vectors, so a positive J favours parallel spins.", "The Curie–Weiss temperature is much rougher than an ordering temperature, and can have the wrong sign where couplings compete.", "A coupling's neighbours are the number of such pairs that an atom of its first site has, on average.", "An element's sites are numbered as they come in the structure.", "The values leave out spin–orbit coupling.", "The remaining notes are on the crystal's structure and ground state.", "r²SCAN puts the magnetic metals Cr, Fe and Co too low in energy beside many of their compounds, so one that has been made can seem unstable, most of all where that element is among its competing phases.", "r²SCAN can give a metal moments that are too large, or that the real one lacks, and can choose the wrong order."], "caution": "Some of these results are doubtful; see the notes after them.", "structure": {"cell": {"a": 4.242, "b": 5.993, "c": 12.699}, "sites": [["Ti", "4g", 0, 0.2417, 0], ["Ti", "8l", 0, 0.2541, 0.33], ["Fe", "2b", 0, 0.5, 0.5], ["Fe", "4i", 0, 0, 0.1667], ["Fe", "4j", 0.5, 0, 0.3341], ["Ir", "2c", 0.5, 0.5, 0]], "relaxed_in": "r²SCAN", "starting_structure": "a guess, made by putting other elements into another crystal's structure, and relaxing or resizing it with learned potentials"}, "values": {"curie_temperature_K": 655, "mean_field_temperature_K": 784, "curie_weiss_temperature_K": 779, "model_keeps_the_order": true, "magnon_bandwidth_meV": 476, "mean_spins_by_hirshfeld_partitioning_μB": {"Fe1": 1.27, "Fe2": 1.16, "Fe3": 1.3}, "chief_couplings": [{"pair": "Fe1–Fe2", "distance_Å": 3.0, "neighbours": 4, "J_meV": 24.5}, {"pair": "Fe2–Fe3", "distance_Å": 3.0, "neighbours": 4, "J_meV": 24.8}, {"pair": "Fe1–Fe3", "distance_Å": 4.23, "neighbours": 10, "J_meV": 2.1}, {"pair": "Fe1–Fe3", "distance_Å": 6.0, "neighbours": 4, "J_meV": 9.7}, {"pair": "Fe2–Fe2", "distance_Å": 4.24, "neighbours": 1, "J_meV": 4.9}, {"pair": "Fe2–Fe2", "distance_Å": 4.24, "neighbours": 6, "J_meV": 2.8}, {"pair": "Fe3–Fe3", "distance_Å": 5.99, "neighbours": 4, "J_meV": 9.9}, {"pair": "Fe1–Fe1", "distance_Å": 5.99, "neighbours": 2, "J_meV": 9.2}]}, "ground_state": {"method": "r²SCAN", "program": "dft", "energy_above_hull_meV_per_atom": 3, "magnetic_order": "ferrimagnetic"}, "notes_on_the_results": {"notes": ["In this calculation it is a metal. The moments on Ti1 (0.72 μB) and Ti2 (0.80 μB) count as induced, and not as spins. Induced moments are by Hirshfeld's partitioning. The spins of Fe1, Fe2 and Fe3 are given the atoms' own moments, by Hirshfeld's partitioning, since the DFT code's figure for the moment that turns with each is much smaller, or of the other sign. The magnons depend on that choice, and are rough.", "All of one atom's couplings add up to: Fe1 +191, Fe2 +209, Fe3 +202 meV. The model fades them out between 12 and 24 Å, and each sum is of the faded ones, though the chief couplings are given whole.", "In the model this order is stable against every small turn, so no spiral, canting or other order lies lower.", "Pairs with the small moments of Fe2 carry 72% of the couplings. Such moments change their size as they turn, which the model leaves out, so the temperatures are rough.", "The magnons are from linear spin-wave theory without anisotropy, and the stiffness D of ħω = Dq² is 4550 meV Å². That is an exchange stiffness A of 17 pJ/m. The stiffness is for the crystal's own net moment, which is 0.24 times the sum of the model's spins. With the two so far apart, neither stiffness is given as a value. The higher magnons would be broadened by the electrons' spin flips.", "The response is on a k-mesh of 576 points, with a smearing of 0.1 eV.", "A metal's distant couplings converge slowly. In our test on 142 metals of up to 16 atoms, by the force theorem, a k-mesh 1.5 times as fine, with the couplings faded out by 36 Å, changed the mean-field temperature by a median 1%. It changed those stiffnesses and magnon speeds that we would give as values by a median 3%, and one in ten by over 14%, and it reversed the order's stability against small turns in 9 of the metals."]}, "run_times": {"this_property": ["r²SCAN single point (12 atoms, 120 k-points, spin-polarised, light settings): 18 s on 4 vCPUs (AMD EPYC).", "r²SCAN single point with exchange couplings (12 atoms, 576 k-points, spin-polarised): 8.2 min on 16 vCPUs (Intel Xeon).", "UppASD, classical Heisenberg Monte Carlo temperature scan with the model's ground state and spin waves (5 spins and 4,388 couplings per cell, supercells of some thousands of spins): 6.8 min on 4 vCPUs (AMD EPYC).", "Together these used 2.6 vCPU-hours."]}}